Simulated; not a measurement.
{"formula": "La3Rh2Ge3", "space_group": "Cmcm", "property": "plasma frequency and Fermi velocity", "method": {"name": "r²SCAN", "program": "The DFT code and BoltzTraP2 26.3.1", "known_error": "In our tests on 28 metals, its plasma frequencies missed the measured ones by 13% in the median and were mostly too high, most of all in the magnets Fe and FeSn, at 1.7 and 2.6 times the measured."}, "notes": ["BoltzTraP2 interpolated the bands from 707 irreducible k-points. The sums over the Fermi surface are at 300 K, without spin–orbit coupling. The plasma frequency is Drude's, unscreened. All electrons are taken to have one mean free path λ, which isn't calculated. Correlations that make electrons heavier are left out."], "structure": {"cell": {"a": 4.303, "b": 11.411, "c": 14.991}, "sites": [["La", "4c", 0, 0.1534, 0.25], ["La", "8f", 0, 0.4273, 0.105], ["Rh", "8f", 0, 0.2843, 0.6054], ["Ge", "4c", 0, 0.8519, 0.25], ["Ge", "8f", 0, 0.1507, 0.037]], "relaxed_in": "r²SCAN", "starting_structure": "a calculated one from the Alexandria database"}, "values": {"plasma_frequency_eV": 2.53, "rms_fermi_velocity_1e5_m_per_s": 3.16, "resistivity_times_mean_free_path_1e-16_ohm_m2": 26.6, "lowest_plasma_frequency_eV": 1.72, "highest_plasma_frequency_eV": 3.34, "resistivity_times_mean_free_path_along_best_axis_1e-16_ohm_m2": 16.8, "resistivity_times_mean_free_path_along_worst_axis_1e-16_ohm_m2": 57.4}, "ground_state": {"method": "r²SCAN", "program": "dft", "energy_above_hull_meV_per_atom": 61, "magnetic_order": "none"}, "notes_on_the_results": {"notes": ["The plasma frequency is 3.34 eV along a, 2.25 along c and 1.72 along b, with a root mean square of 2.53. On their own k-mesh, these sums have 0.56 states per eV and atom at the Fermi level.", "The resistivity times λ is 16.8 × 10⁻¹⁶ Ω m² along a, 27.9 along c and 57.4 along b, with a harmonic mean of 26.6."]}, "run_times": {"this_property": ["r²SCAN single point with band energies, 7 runs (16 atoms, 180 k-points): from 20 s (bands at 50 k-points) to 94 s (bands at 283 k-points) on 16 vCPUs, summing to 7.4 min.", "BoltzTraP2, band interpolation and Boltzmann transport, 4 runs (16 atoms, 11 bands): from 2 s (50 irreducible k-points) to 5 s (707 irreducible k-points) on 4 vCPUs (Intel Xeon), summing to 13 s.", "Together these used 2.0 vCPU-hours."]}}